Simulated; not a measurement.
{"formula": "Ag6Zn2Ga", "space_group": "C2/c", "property": "relaxed structure and formation energy", "method": {"name": "r²SCAN", "program": "dft", "known_error": "On alloys and other crystals with few anions or none in our tests, it missed measured formation enthalpies by 0.05 eV per atom and volumes by 1.5% on average. Its competing phases and elements may have used any of our builds. Put on one zero, their energies agreed within 0.13 meV per atom in nine of ten, but about one magnetic run in fifty ended in another state."}, "notes": ["The hull is built from a list of measured and predicted phases of these elements, in the same method. Most of those were relaxed by a learned potential and then loosely by DFT, which in a few left the potential's cell as it was.", "In our tests the cohesive energies of 22 transition metals missed by 0.4 eV per atom on average, and a compound carries its elements' errors in proportion.", "The states at the Fermi level are averaged over about 0.1 eV.", "A label such as Ag1 counts that element's sites, in the structure's order.", "The formation energy is relative to fcc Ag, hcp Zn and α-Ga.", "Our list of phases has no other structure of this formula, so none was compared."], "values": {"formation_energy_eV_per_atom": 0.019, "energy_above_hull_meV_per_atom": 55, "cohesive_energy_eV_per_atom": 2.54, "band_gap_eV": 0.0, "states_at_fermi_level_per_eV_per_atom": 0.26, "unenhanced_sommerfeld_coefficient_mJ_per_K2_per_mol_of_atoms": 0.62, "density_g_per_cm3": 9.46, "volume_Å3_per_atom": 16.53, "magnetic_order": "none", "dimensions_of_bonding": 3, "is_polar": false, "nearest_neighbours_Å": {"Ag–Zn": 2.69, "Ag–Ga": 2.71}, "neighbours": {"Ag1": "4 Zn at 2.72 to 2.94 Å, 1 Ga at 2.76 Å and 5 Ag at 2.77 to 2.87 Å", "Ag2": "3 Ga (1 at 2.71, 1 at 2.82 and 1 at 2.93 Å), 2 Zn at 2.76 and 2.86 Å and 5 Ag at 2.80 to 2.88 Å", "Ag3": "4 Zn at 2.69 to 2.91 Å, 5 Ag at 2.78 to 2.84 Å and 1 Ga at 2.90 Å", "Zn": "10 Ag at 2.69 to 2.94 Å", "Ga": "10 Ag at 2.71 to 2.93 Å"}, "shortest_distances_of_other_pairs_Å": {"Zn–Zn": 3.36, "Zn–Ga": 3.39, "Ga–Ga": 3.43}, "lowest_mixture_of_other_formulas": [{"formula": "Ag4ZnGa", "space_group": "Pnma", "share_of_atoms": 0.667, "formation_energy_eV_per_atom": -0.036, "structure_is_from": "Alexandria"}, {"formula": "Ag2Zn", "space_group": "P-62m", "share_of_atoms": 0.333, "formation_energy_eV_per_atom": -0.038, "structure_is_from": "Alexandria"}], "energy_above_that_mixture_meV_per_atom": 55}, "structure": {"cell": {"a": 13.049, "b": 9.473, "c": 4.852, "beta": 97.24}, "sites": [["Ag", "8f", 0.0581, 0.1228, 0.0219], ["Ag", "8f", 0.111, 0.3725, 0.3144], ["Ag", "8f", 0.2236, 0.3742, 0.8549], ["Zn", "8f", 0.1685, 0.1228, 0.5832], ["Ga", "4e", 0, 0.6283, 0.25]], "relaxed_in": "r²SCAN", "before_relaxation": {"source": "a calculated one from the Alexandria database", "space_group": "C2/c", "cell": {"a": 14.261, "b": 9.456, "c": 4.638, "beta": 97.59}, "sites": [["Ag", "8f", 0.0662, 0.1111, 0.0332], ["Ag", "8f", 0.1036, 0.3824, 0.3026], ["Ag", "8f", 0.228, 0.3837, 0.8657], ["Zn", "8f", 0.1717, 0.1367, 0.5832], ["Ga", "4e", 0, 0.6437, 0.25]]}}, "notes_on_the_results": {"notes": ["DFT reaches this structure both by itself and after a learned potential has taken the relaxation's first steps. No distortion of lower symmetry was looked for, except any that an order of spins or orbitals brings, so the crystal may be unstable against one.", "No lower state came from starting with parallel spins."]}, "run_times": {"relaxation_and_ground_state": ["The learned potential PET-MAD, first guess at the structure, which DFT may not use (18 atoms): 15 s on 4 vCPUs (AMD EPYC).", "r²SCAN single point, 2 runs (18 atoms, 36 k-points, spin-polarised): 20 s each on 4 vCPUs (Intel Xeon).", "r²SCAN single point, 4 runs (18 atoms): from 10 s (120 k-points, light settings) to 25 s (324 k-points) on 16 vCPUs (Intel Xeon), summing to 72 s.", "r²SCAN relaxation, 5 runs (18 atoms): from 9 s (54 k-points, 3 steps) to 1.8 min (324 k-points, 8 steps) on 16 vCPUs (Intel Xeon), summing to 3.8 min.", "r²SCAN single point with band energies (18 atoms, 168 k-points, bands at 221 k-points): 69 s on 16 vCPUs (Intel Xeon).", "Together these used 1.7 vCPU-hours."]}}